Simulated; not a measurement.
{"formula": "Ca6N3HI2", "space_group": "P-3m1", "property": "band gap", "method": {"name": "HSE06, without phonons or spin–orbit coupling, but for the values that name the coupling", "program": "dft", "known_error": "In our tests on 150 semiconductors to which it gave 1 to 4 eV, HSE06 missed the measured gap by 0.3 eV on average, and was up to about 1 eV too narrow in ionic ones."}, "notes": ["The change that spin–orbit coupling makes to the gap is from HSE06 made self-consistent with it.", "In our tests on 16 gaps under 4 eV, HSE06 with the coupling was 0.2 eV narrower than measured on average, and it can be 1 eV narrower in an ionic crystal."], "values": {"band_gap_eV": 3.13, "gap_type": "indirect", "valence_top_at": "A", "conduction_bottom_at": "L", "least_direct_gap_eV": 3.33, "least_direct_gap_at": "L", "band_gap_with_spin_orbit_eV": 2.87, "least_direct_gap_with_spin_orbit_eV": 3.31}, "structure": {"cell": {"a": 3.737, "c": 20.302}, "sites": [["Ca", "2c", 0, 0, 0.3014], ["Ca", "2d", "1/3", "2/3", 0.0593], ["Ca", "2d", "1/3", "2/3", 0.5801], ["N", "1a", 0, 0, 0], ["N", "2d", "1/3", "2/3", 0.3607], ["H", "1b", 0, 0, 0.5], ["I", "2d", "1/3", "2/3", 0.8196]], "relaxed_in": "r²SCAN", "starting_structure": "a calculated one, made by putting other elements into a structure from the Materials Project or the Crystallography Open Database and relaxing it with the learned potential PET-OMat"}, "ground_state": {"method": "r²SCAN", "program": "dft", "energy_above_hull_meV_per_atom": 18, "band_gap_eV": 2.6, "band_gap_with_spin_orbit_eV": 2.41, "magnetic_order": "none"}, "run_times": {"this_property": ["HSE06 single point with band energies, 2 runs (12 atoms): 23 s (36 k-points, bands at 4 k-points) and 25 s (25 k-points, bands at 2 k-points) on 16 vCPUs (Intel Xeon).", "HSE06+SOC single point with band energies (12 atoms, 25 k-points, bands at 2 k-points): 2.3 min on 16 vCPUs (Intel Xeon).", "Together these used 50 vCPU-minutes."]}}